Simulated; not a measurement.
{"formula": "CsI2Br", "space_group": "Pnma", "property": "orbital make-up of the electronic states", "method": {"name": "r²SCAN+rVV10, with Löwdin's projections of the states", "program": "our DFT code", "known_error": "In our tests on 61 crystals, our DFT code and VASP agreed within 0.05 eV on a centre and 1 point on a share nine times in ten, but another choice of orbitals often changes a share by 10 to 60% of itself, and typically moves a centre by 0.1 eV, or by 0.3 for an early metal's d and 0.7 for a metal's p."}, "notes": ["Our DFT code projects the states on free atoms' orbitals, made orthogonal by Löwdin's method, and our own script averages over energy, so counts and shares are approximate.", "A shell's centre is the mean energy of the middle 80% of its filled states, over all its element's atoms, and its marks are the means around their 10% and 90% points. Its count includes its share of the bonds, so a formally empty shell has one too.", "Energies are from the valence-band top, and states are counted down to −17 eV. A shell may have gaps between its marks, so its centre is a mean and needn't be a level. Weight in a distant band can pull a mark far out, and the centre too.", "The shares of the highest filled and the lowest empty state are means over any states that are degenerate with them. Those within 0.3 eV can differ, since a flatter band nearby can outweigh that state.", "The rest of the states lies in shells that aren't named, such as most elements' outer s, or in no orbital, as between the atoms. Most metals' empty p shells aren't projected on, so their neighbours' counts and shares take in part of that weight.", "The empty d shell of Cs isn't projected on, so the other atoms' shares take in part of that weight.", "These states are calculated without spin–orbit coupling, which would split Br 4p, Cs 5p and I 5p.", "The remaining notes are on the crystal's structure and ground state.", "The gap of a halide in r²SCAN+rVV10 is typically 25 to 35% too narrow, by our tests.", "With spin–orbit coupling a gap in r²SCAN+rVV10 is usually too narrow, so it needn't be nearer the real one than the gap without."], "values": {"filled_shells": {"Cs 5p": {"electrons_per_atom": 6.0, "centre_eV": -7.02, "lower_mark_eV": -7.1, "upper_mark_eV": -6.9}, "I 5p": {"electrons_per_atom": 5.1, "centre_eV": -1.49, "lower_mark_eV": -3.8, "upper_mark_eV": -0.2}, "Br 4p": {"electrons_per_atom": 5.5, "centre_eV": -1.3, "lower_mark_eV": -3.0, "upper_mark_eV": -0.5}}, "shares_within_0.3_eV_of_the_valence_band_top_percent": {"I 5p": 85, "Br 4p": 13, "the rest": 2}, "shares_within_0.3_eV_of_the_conduction_band_bottom_percent": {"I 5p": 77, "Br 4p": 17, "the rest": 7}, "shares_of_the_highest_filled_state_percent": {"I 5p": 77, "Br 4p": 22, "the rest": 2}, "shares_of_the_lowest_empty_state_percent": {"I 5p": 73, "Br 4p": 17, "the rest": 10}}, "structure": {"cell": {"a": 10.803, "b": 6.544, "c": 9.627}, "sites": [["Cs", "4c", 0.1642, 0.25, 0.0456], ["I", "4c", 0.1277, 0.25, 0.5476], ["I", "4c", 0.4254, 0.25, 0.7653], ["Br", "4c", 0.3365, 0.25, 0.3632]], "relaxed_in": "r²SCAN+rVV10", "starting_structure": "a calculated one from the Materials Project"}, "ground_state": {"method": "r²SCAN+rVV10", "program": "our DFT code", "energy_above_hull_meV_per_atom": 0, "magnetic_order": "none"}, "notes_on_the_results": {"notes": ["The highest energy at which Cs 5p holds most of the states is −6.89 eV, and the next band begins 2.75 eV above that."]}, "run_times": {"this_property": ["Our DFT code, r²SCAN+rVV10 single point with density of states (16 atoms, 36 k-points, 270-point k-mesh for the density of states): 43 s on 16 vCPUs (AMD EPYC)."]}}